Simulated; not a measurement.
{"formula": "Li", "space_group": "Im-3m", "property": "sound speeds, the Debye temperature, and rough estimates of the thermal conductivity", "method": {"name": "Christoffel's equation for sound, starting from the crystal as relaxed in revPBE", "program": "dft", "run_in": "revPBE", "by_quantity": ["Debye temperature, longitudinal speed of sound, transverse speed of sound: revPBE, from the elastic constants"], "in_general": "The elastic constants, from strained cells in the ground state's own method, give the speeds and the Debye temperature. Cahill's model gives the conductivity of a glass, and Slack's formula a rough one for the crystal, with no scattering calculated and the anharmonicity guessed from Poisson's ratio. In our test on 51 measured crystals, with r²SCAN's elastic constants, Slack's was typically off by a factor of 2.6, either way. The ground state's own program gives the stresses. Our own scripts fit the elastic constants to them, and apply the published formulas."}, "values": {"longitudinal_sound_speed_of_a_polycrystal_in_km/s": 5.91, "shear_sound_speed_of_a_polycrystal_in_km/s": 2.88, "Debye_mean_of_the_sound_speeds_in_km/s": 2.89, "highest_sound_speed_in_any_direction_in_km/s": 7.13, "lowest_sound_speed_in_any_direction_in_km/s": 1.3, "acoustic_impedance_of_a_polycrystal_in_MRayl": 3.2, "Debye_temperature_from_the_elastic_constants_in_K": 312, "least_lattice_thermal_conductivity_at_300_K_by_Cahill's_model_in_W/(m_K)": 0.76, "lattice_thermal_conductivity_at_300_K_by_Slack's_formula_in_W/(m_K)": null}, "structure": {"cell": {"a": 3.484}, "sites": [["Li", "2a", 0, 0, 0]], "relaxed_in": "revPBE", "starting_structure": "a measured one from the Crystallography Open Database"}, "notes_on_the_results": {"notes": ["Sound, from the elastic constants by the DFT code's revPBE: in a polycrystal 5.91 km/s lengthwise and 2.88 in shear, from a bulk modulus of 13.0 GPa, a shear modulus of 4.5 GPa and a density of 0.54 g/cm³. Its acoustic impedance is 3.2 MRayl.", "The three waves' speeds in km/s are 5.11, 4.50 and 4.50 along a. Over all directions they range from 1.30 to 7.13.", "Debye temperature: 312 K, from a mean speed of 2.89 km/s, which is over the single crystal's directions and weights the slowest waves most.", "Cahill's model gives 0.76 W/(m K) at 300 K for the conductivity that its lattice would have as a glass, which is roughly the least that it could have.", "In revPBE it is a metal, whose electrons carry and scatter heat, so Slack's estimate is left out."]}, "run_times": {"this_calculation": ["revPBE relaxation in a fixed cell for the elastic constants, 2 runs (1 atom, 27×27×27 k-mesh, 1 step): 3 s each on 4 vCPUs (AMD EPYC)."]}}